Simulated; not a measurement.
{"series": "Permittivity and gap: rutile TiO₂ with 2 M for Ti and 1 O vacancy in 8 formula units, in the lowest arrangement found, stress-free", "what_changes": "M", "about": "These values are gathered from the members' own records, and the series may have further members that aren't given here. A pair of members is compared in the methods that have both. The methods disagree on it if two put it in opposite orders, each by more than any stated margin, and it's otherwise too close to tell if one is within that margin. Signs are counted likewise. A percentage is null where the mean size is within the margin. Agreement between methods doesn't show that they're right.", "quantities": [{"quantity": "1000 over the mean static permittivity", "methods_and_checks": ["DFT in VASP at 0 K, in small ordered cells, from structures that the learned potential PET-MAD proposed. Each functional has its own relaxations. A ferroelectric cell's permittivity is that of one frozen domain. So a dopant or strain that makes it more polar can lower it here, and yet raise it at room temperature, by bringing the Curie point nearer. No such permittivity has a check against measurements. Of the checks against measurements that bear on such cells, r²SCAN+rVV10 passed 1 and missed 3, as the members' records say. It missed the check of changes with doping and alloying. A doped cell is one arrangement in one shape of cell, either of which can decide the sign of a change. Undoped rutile TiO₂ is much too soft here. Its permittivity in r²SCAN+rVV10 is about 270 along a and 440 along c, against a measured 90 and 167 at room temperature, and 115 and 251 at 4 K (Samara and Peercy). So it probably turns polar too readily with strain or dopants. In PBEsol even the stress-free crystal distorts, by its vibration at (½, ½, ¼), which the real one doesn't."], "members": [{"member": "Al", "note": "As the cell repeats, its added Al atoms form endless sheets of sites under 4.7 Å apart. By formal charges, its ions' shifts give a polarisation in µC/cm² of 12.4 in r²SCAN+rVV10, 13.7 in PBEsol and 11.5 in the LDA. Its own record lists a doubt.", "r²SCAN+rVV10": 23.8, "PBEsol": 22.1, "LDA": 23.1}, {"member": "B", "note": "By formal charges, its ions' shifts give a polarisation in µC/cm² of 45 in r²SCAN+rVV10, 45.2 in PBEsol and 45.6 in the LDA. Its own record lists a doubt.", "r²SCAN+rVV10": 30.1, "PBEsol": 29.2, "LDA": 30.2}, {"member": "Bi", "note": "As the cell repeats, its added Bi atoms form endless rows of sites under 4.7 Å apart. By formal charges, its ions' shifts give a polarisation in µC/cm² of 17.1 in r²SCAN+rVV10, 18.4 in PBEsol and 16.7 in the LDA. Its own record lists a doubt.", "r²SCAN+rVV10": 28.8, "PBEsol": 29.1, "LDA": 29.2}, {"member": "Dy", "note": "As the cell repeats, its added Dy atoms form endless sheets of sites under 4.7 Å apart. By formal charges, its ions' shifts give a polarisation in µC/cm² of 10 in r²SCAN+rVV10, 10 in PBEsol and 9.4 in the LDA. Its own record lists a doubt.", "r²SCAN+rVV10": 28.4, "PBEsol": 27.7, "LDA": 29.8}, {"member": "Er", "note": "As the cell repeats, its added Er atoms form endless sheets of sites under 4.7 Å apart. By formal charges, its ions' shifts give a polarisation in µC/cm² of 10 in r²SCAN+rVV10, 10.1 in PBEsol and 9.3 in the LDA.", "r²SCAN+rVV10": 29.4, "PBEsol": 28.6, "LDA": 30.9}, {"member": "Ga", "note": "As the cell repeats, its added Ga atoms form endless rows of sites under 4.7 Å apart. By formal charges, its ions' shifts give a polarisation in µC/cm² of 11.9 in r²SCAN+rVV10, 12.9 in PBEsol and 12.1 in the LDA. Its own record lists a doubt.", "r²SCAN+rVV10": 5.7, "PBEsol": 10.6, "LDA": 9.8}, {"member": "Gd", "note": "As the cell repeats, its added Gd atoms form endless sheets of sites under 4.7 Å apart. By formal charges, its ions' shifts give a polarisation in µC/cm² of 9.9 in r²SCAN+rVV10, 9.7 in PBEsol and 9.2 in the LDA. Its own record lists a doubt.", "r²SCAN+rVV10": 26.6, "PBEsol": 25.7, "LDA": 29.1}, {"member": "In", "note": "As the cell repeats, its added In atoms form endless sheets of sites under 4.7 Å apart. By formal charges, its ions' shifts give a polarisation in µC/cm² of 10.2 in r²SCAN+rVV10, 10.8 in PBEsol and 9.4 in the LDA.", "r²SCAN+rVV10": 29.4, "PBEsol": 28.1, "LDA": 29.9}, {"member": "La", "note": "By formal charges, its ions' shifts give a polarisation in µC/cm² of 8.8 in r²SCAN+rVV10, 6.1 in PBEsol and 7.9 in the LDA. Its own record lists a doubt.", "r²SCAN+rVV10": 42.1, "PBEsol": 36.8, "LDA": 43.7}, {"member": "Lu", "note": "As the cell repeats, its added Lu atoms form endless sheets of sites under 4.7 Å apart. By formal charges, its ions' shifts give a polarisation in µC/cm² of 9.6 in r²SCAN+rVV10, 9.9 in PBEsol and 8.9 in the LDA.", "r²SCAN+rVV10": 29.9, "PBEsol": 28.9, "LDA": 31.2}, {"member": "Nd", "note": "As the cell repeats, its added Nd atoms form endless rows of sites under 4.7 Å apart, with the arrangement that is lowest in r²SCAN+rVV10 and the LDA. By formal charges, its ions' shifts give a polarisation in µC/cm² of 30.9 in r²SCAN+rVV10, 6.1 in PBEsol and 36.8 in the LDA. The rutile cell ends in another form in PBEsol than in r²SCAN+rVV10 and the LDA, so their values are for different structures, in which some distances differ by about 0.8 Å or more, even at one volume. Its own record lists a doubt.", "r²SCAN+rVV10": 32.4, "PBEsol": 38.9, "LDA": 27.8}, {"member": "Sc", "note": "As the cell repeats, its added Sc atoms form endless sheets of sites under 4.7 Å apart. By formal charges, its ions' shifts give a polarisation in µC/cm² of 7.6 in r²SCAN+rVV10, 8 in PBEsol and 6.5 in the LDA.", "r²SCAN+rVV10": 26.3, "PBEsol": 25.0, "LDA": 26.6}, {"member": "Y", "note": "As the cell repeats, its added Y atoms form endless sheets of sites under 4.7 Å apart. By formal charges, its ions' shifts give a polarisation in µC/cm² of 10.5 in r²SCAN+rVV10, 10.3 in PBEsol and 9.7 in the LDA.", "r²SCAN+rVV10": 29.1, "PBEsol": 28.3, "LDA": 30.8}], "agreement": {"margin": 0.5, "all methods": {"on_each_member's_sign": {"agree": 13, "disagree": 0}, "on_each_pair's_order": {"agree": 49, "disagree": 14, "too_close_to_tell": 15}}, "PBEsol against r²SCAN+rVV10": {"on_each_member's_sign": {"agree": 13, "disagree": 0}, "on_each_pair's_order": {"agree": 63, "disagree": 2, "too_close_to_tell": 13}, "mean_difference": -0.231, "mean_absolute_difference_as_percent_of_the_mean_size": 7.3, "mean_absolute_difference_in_changes_between_members_as_percent_of_their_mean_size": 38.9}, "LDA against r²SCAN+rVV10": {"on_each_member's_sign": {"agree": 13, "disagree": 0}, "on_each_pair's_order": {"agree": 54, "disagree": 10, "too_close_to_tell": 14}, "mean_difference": 0.777, "mean_absolute_difference_as_percent_of_the_mean_size": 5.7, "mean_absolute_difference_in_changes_between_members_as_percent_of_their_mean_size": 28.2}}}, {"quantity": "the permittivity between fields of ±1 MV/cm along the most polarisable axis", "methods_and_checks": ["DFT in VASP at 0 K, in small ordered cells, from structures that the learned potential PET-MAD proposed. Each functional has its own relaxations. Of the checks against measurements that bear on such cells, r²SCAN+rVV10 passed none and missed 1, as the members' records say. A doped cell is one arrangement in one shape of cell, either of which can decide the sign of a change."], "members": [{"member": "Al", "note": "As the cell repeats, its added Al atoms form endless sheets of sites under 4.7 Å apart. Its own record lists a doubt.", "r²SCAN+rVV10": 66.1, "PBEsol": 75.8, "LDA": 66.2}, {"member": "B", "note": "Its own record lists a doubt.", "r²SCAN+rVV10": 40.8, "PBEsol": 41.9, "LDA": 39.5}, {"member": "Bi", "note": "As the cell repeats, its added Bi atoms form endless rows of sites under 4.7 Å apart. Its own record lists a doubt.", "r²SCAN+rVV10": 39.8, "PBEsol": 39.4, "LDA": 39.5}, {"member": "Dy", "note": "As the cell repeats, its added Dy atoms form endless sheets of sites under 4.7 Å apart. Its own record lists a doubt.", "r²SCAN+rVV10": 45.2, "PBEsol": 46.5, "LDA": 40.3}, {"member": "Er", "note": "As the cell repeats, its added Er atoms form endless sheets of sites under 4.7 Å apart.", "r²SCAN+rVV10": 41.3, "PBEsol": 42.6, "LDA": 38.1}, {"member": "Ga", "note": "As the cell repeats, its added Ga atoms form endless rows of sites under 4.7 Å apart. The field switches it in PBEsol. Its own record lists a doubt.", "r²SCAN+rVV10": 107.0, "PBEsol": 135.0, "LDA": 98.9}, {"member": "Gd", "note": "As the cell repeats, its added Gd atoms form endless sheets of sites under 4.7 Å apart. Its own record lists a doubt.", "r²SCAN+rVV10": 52.7, "PBEsol": 52.9, "LDA": 49.9}, {"member": "In", "note": "As the cell repeats, its added In atoms form endless sheets of sites under 4.7 Å apart.", "r²SCAN+rVV10": 34.5, "PBEsol": 36.5, "LDA": 34.2}, {"member": "La", "note": "Its own record lists a doubt.", "r²SCAN+rVV10": 25.1, "PBEsol": 33.5, "LDA": 24.9}, {"member": "Lu", "note": "As the cell repeats, its added Lu atoms form endless sheets of sites under 4.7 Å apart.", "r²SCAN+rVV10": 38.3, "PBEsol": 39.5, "LDA": 36.1}, {"member": "Nd", "note": "As the cell repeats, its added Nd atoms form endless rows of sites under 4.7 Å apart, with the arrangement that is lowest in r²SCAN+rVV10 and the LDA. The rutile cell ends in another form in PBEsol than in r²SCAN+rVV10 and the LDA, so their values are for different structures, in which some distances differ by about 0.8 Å or more, even at one volume. Its own record lists a doubt.", "r²SCAN+rVV10": 32.3, "PBEsol": 31.6, "LDA": 41.1}, {"member": "Sc", "note": "As the cell repeats, its added Sc atoms form endless sheets of sites under 4.7 Å apart.", "r²SCAN+rVV10": 39.2, "PBEsol": 41.2, "LDA": 38.9}, {"member": "Y", "note": "As the cell repeats, its added Y atoms form endless sheets of sites under 4.7 Å apart.", "r²SCAN+rVV10": 44.4, "PBEsol": 45.4, "LDA": 39.5}], "agreement": {"margin": 3.0, "all methods": {"on_each_member's_sign": {"agree": 13, "disagree": 0}, "on_each_pair's_order": {"agree": 47, "disagree": 2, "too_close_to_tell": 29}}, "PBEsol against r²SCAN+rVV10": {"on_each_member's_sign": {"agree": 13, "disagree": 0}, "on_each_pair's_order": {"agree": 61, "disagree": 0, "too_close_to_tell": 17}, "mean_difference": 4.24, "mean_absolute_difference_as_percent_of_the_mean_size": 9.4, "mean_absolute_difference_in_changes_between_members_as_percent_of_their_mean_size": 34.0}, "LDA against r²SCAN+rVV10": {"on_each_member's_sign": {"agree": 13, "disagree": 0}, "on_each_pair's_order": {"agree": 50, "disagree": 1, "too_close_to_tell": 27}, "mean_difference": -1.51, "mean_absolute_difference_as_percent_of_the_mean_size": 6.2, "mean_absolute_difference_in_changes_between_members_as_percent_of_their_mean_size": 21.0}}}, {"quantity": "the gap, in eV", "methods_and_checks": ["DFT in VASP at 0 K, in small ordered cells, from structures that the learned potential PET-MAD proposed. Each functional has its own relaxations, but for the hybrids and any G₀W₀, which are on the r²SCAN+rVV10 structures. Of the checks against measurements that bear on such cells, HSE06 passed 1 and missed none, as the members' records say. A doped cell is one arrangement in one shape of cell, either of which can decide the sign of a change."], "members": [{"member": "Al", "note": "As the cell repeats, its added Al atoms form endless sheets of sites under 4.7 Å apart. Its own record lists a doubt.", "r²SCAN+rVV10": 2.57, "PBEsol": 2.17, "LDA": 2.14, "HSE06": 3.8, "dielectric-dependent hybrid": 3.78}, {"member": "B", "note": "Its own record lists a doubt.", "r²SCAN+rVV10": 2.72, "PBEsol": 2.35, "LDA": 2.32, "HSE06": 3.95, "dielectric-dependent hybrid": 4.03}, {"member": "Bi", "note": "As the cell repeats, its added Bi atoms form endless rows of sites under 4.7 Å apart. Its own record lists a doubt.", "r²SCAN+rVV10": 2.33, "PBEsol": 2.16, "LDA": 1.95, "HSE06": 3.26, "dielectric-dependent hybrid": 3.25}, {"member": "Dy", "note": "As the cell repeats, its added Dy atoms form endless sheets of sites under 4.7 Å apart. Its own record lists a doubt.", "r²SCAN+rVV10": 2.97, "PBEsol": 2.58, "LDA": 2.55, "HSE06": 4.18, "dielectric-dependent hybrid": 4.26}, {"member": "Er", "note": "As the cell repeats, its added Er atoms form endless sheets of sites under 4.7 Å apart.", "r²SCAN+rVV10": 2.94, "PBEsol": 2.55, "LDA": 2.52, "HSE06": 4.15, "dielectric-dependent hybrid": 4.22}, {"member": "Ga", "note": "As the cell repeats, its added Ga atoms form endless rows of sites under 4.7 Å apart. Its own record lists a doubt.", "r²SCAN+rVV10": 2.45, "PBEsol": 2.07, "LDA": 2.03, "HSE06": 3.69, "dielectric-dependent hybrid": 3.54}, {"member": "Gd", "note": "As the cell repeats, its added Gd atoms form endless sheets of sites under 4.7 Å apart. Its own record lists a doubt.", "r²SCAN+rVV10": 2.97, "PBEsol": 2.61, "LDA": 2.52, "HSE06": 4.19, "dielectric-dependent hybrid": 4.27}, {"member": "In", "note": "As the cell repeats, its added In atoms form endless sheets of sites under 4.7 Å apart.", "r²SCAN+rVV10": 2.71, "PBEsol": 2.26, "LDA": 2.22, "HSE06": 3.92, "dielectric-dependent hybrid": 3.89}, {"member": "La", "note": "Its own record lists a doubt.", "r²SCAN+rVV10": 3.07, "PBEsol": 2.65, "LDA": 2.65, "HSE06": 4.32, "dielectric-dependent hybrid": 4.54}, {"member": "Lu", "note": "As the cell repeats, its added Lu atoms form endless sheets of sites under 4.7 Å apart.", "r²SCAN+rVV10": 2.87, "PBEsol": 2.51, "LDA": 2.45, "HSE06": 4.09, "dielectric-dependent hybrid": 4.15}, {"member": "Nd", "note": "As the cell repeats, its added Nd atoms form endless rows of sites under 4.7 Å apart, with the arrangement that is lowest in r²SCAN+rVV10 and the LDA. The rutile cell ends in another form in PBEsol than in r²SCAN+rVV10 and the LDA, so their values are for different structures, in which some distances differ by about 0.8 Å or more, even at one volume. Its own record lists a doubt.", "r²SCAN+rVV10": 2.91, "PBEsol": 2.63, "LDA": 2.51, "HSE06": 4.1, "dielectric-dependent hybrid": 4.1}, {"member": "Sc", "note": "As the cell repeats, its added Sc atoms form endless sheets of sites under 4.7 Å apart.", "r²SCAN+rVV10": 2.69, "PBEsol": 2.32, "LDA": 2.26, "HSE06": 3.93, "dielectric-dependent hybrid": 3.88}, {"member": "Y", "note": "As the cell repeats, its added Y atoms form endless sheets of sites under 4.7 Å apart.", "r²SCAN+rVV10": 2.96, "PBEsol": 2.57, "LDA": 2.54, "HSE06": 4.18, "dielectric-dependent hybrid": 4.26}], "agreement": {"margin": 0.02, "all methods": {"on_each_member's_sign": {"agree": 13, "disagree": 0}, "on_each_pair's_order": {"agree": 62, "disagree": 6, "too_close_to_tell": 10}}, "PBEsol against r²SCAN+rVV10": {"on_each_member's_sign": {"agree": 13, "disagree": 0}, "on_each_pair's_order": {"agree": 65, "disagree": 4, "too_close_to_tell": 9}, "mean_difference": -0.364, "mean_absolute_difference_as_percent_of_the_mean_size": 13.1, "mean_absolute_difference_in_changes_between_members_as_percent_of_their_mean_size": 26.6}, "LDA against r²SCAN+rVV10": {"on_each_member's_sign": {"agree": 13, "disagree": 0}, "on_each_pair's_order": {"agree": 69, "disagree": 0, "too_close_to_tell": 9}, "mean_difference": -0.423, "mean_absolute_difference_as_percent_of_the_mean_size": 15.2, "mean_absolute_difference_in_changes_between_members_as_percent_of_their_mean_size": 10.5}, "HSE06 against r²SCAN+rVV10": {"on_each_member's_sign": {"agree": 13, "disagree": 0}, "on_each_pair's_order": {"agree": 70, "disagree": 0, "too_close_to_tell": 8}, "mean_difference": 1.2, "mean_absolute_difference_as_percent_of_the_mean_size": 43.1, "mean_absolute_difference_in_changes_between_members_as_percent_of_their_mean_size": 23.7}, "dielectric-dependent hybrid against r²SCAN+rVV10": {"on_each_member's_sign": {"agree": 13, "disagree": 0}, "on_each_pair's_order": {"agree": 71, "disagree": 1, "too_close_to_tell": 6}, "mean_difference": 1.23, "mean_absolute_difference_as_percent_of_the_mean_size": 44.3, "mean_absolute_difference_in_changes_between_members_as_percent_of_their_mean_size": 54.3}}}]}